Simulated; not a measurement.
{"formula": "Rb6Si10O23", "space_group": "Amm2", "property": "vacancy", "of": {"defect": "Rb vacancy", "site": ["Rb", "4d", 0, 0.1215, 0.6356], "charge": 0}, "method": {"name": "r²SCAN supercell, relaxed in a fixed cell", "program": "dft", "known_error": "In 25 pure metals the vacancy's energy was 0.3 eV from the measured one on average and up to 1.1 eV off, and five vacancies other than O's in compounds with a gap were 0.2 to 1.1 eV too low; no alloy or metallic compound was checked, and of magnetic compounds only two oxides, whose O vacancies were 0.3 and 0.9 eV too high."}, "notes": ["It is in a supercell of 117 atoms that repeats every 12.3 Å.", "In the compound the chemical potential of Rb is at most its element's, and wherever it is lower, the vacancy costs less by as much.", "Only the neutral defect was calculated, though in a crystal with a gap a charged one may cost less.", "An element's sites are numbered in the order in which the structure lists them.", "The remaining notes are on the crystal's structure and ground state.", "The gap in r²SCAN is typically 20 to 30% too narrow, by our tests."], "caution": "Some of these results are doubtful; see the notes after them.", "structure": {"cell": {"a": 8.06, "b": 16.308, "c": 9.344}, "sites": [["Rb", "2a", 0, 0, 0], ["Rb", "2b", 0.5, 0, 0.0076], ["Rb", "4d", 0, 0.1215, 0.6356], ["Rb", "4e", 0.5, 0.1189, 0.6487], ["Si", "4c", 0.1997, 0, 0.3559], ["Si", "8f", 0.1906, 0.1955, 0.9734], ["Si", "8f", 0.3119, 0.1731, 0.2745], ["O", "2a", 0, 0, 0.3256], ["O", "4c", 0.2481, 0, 0.5184], ["O", "4d", 0, 0.1872, 0.0346], ["O", "4e", 0.5, 0.1854, 0.3337], ["O", "8f", 0.1906, 0.2147, 0.3906], ["O", "8f", 0.2493, 0.1208, 0.881], ["O", "8f", 0.2705, 0.077, 0.2582], ["O", "8f", 0.2999, 0.2159, 0.1191]], "relaxed_in": "r²SCAN", "starting_structure": "a measured one from the Crystallography Open Database"}, "values": {"formation_energy_with_its_atom_put_in_its_element_eV": 5.12, "the_same_with_no_atom_moved_eV": 5.53, "element_as": "bcc Rb (space group Im-3m)", "change_of_net_moment_muB": 1.0}, "ground_state": {"method": "r²SCAN", "program": "dft", "energy_above_hull_meV_per_atom": 0, "magnetic_order": "none"}, "notes_on_the_results": {"notes": ["Of the sites that DFT relaxed, the cheapest is Rb3.", "Relaxing moves the nearest atoms: 10 O by between 0.19 Å inwards and 0.29 Å outwards.", "The crystal's gap in r²SCAN is 5.13 eV, and the vacancy leaves 1.0 holes in the valence band or near it.", "Many real oxides, nitrides and halides trap a hole on one or two anions beside a cation's vacancy, and a functional without exact exchange tends to spread it. So such a vacancy's empty levels may lie much deeper in the gap, and nothing here shows that it is a shallow acceptor.", "A learned potential (PET-OMat) gave DFT its first guesses, and found no other low minimum by pushing the atoms around this vacancy. Also relaxed: Rb1, 0.10 eV higher (its largest move is O's 0.25 Å); Rb2, 0.29 eV higher (its largest move is O's 0.24 Å); Rb4, 0.30 eV higher (its largest move is O's 0.29 Å)."]}, "run_times": {"this_property": ["The learned potential PET-OMat, relaxations of a supercell with a vacancy (116 atoms, 4 defect positions): 8.8 min on 16 vCPUs (Intel Xeon).", "r²SCAN relaxation in a fixed cell, 9 runs (4 k-points): from 25 s (116 atoms, 5 steps) to 1.8 min (116 atoms, spin-polarised, 5 steps) on 16 vCPUs (AMD EPYC), summing to 8.7 min.", "r²SCAN single point, 15 runs: from 21 s (39 atoms, 36 k-points) to 2.8 min (116 atoms, 12 k-points, spin-polarised) on 16 vCPUs (AMD EPYC), summing to 14 min.", "r²SCAN single point (39 atoms, 12 k-points): 18 s on 4 vCPUs (AMD EPYC).", "Together these used 8.5 vCPU-hours.", "Its runs, timed or not, include those on the perfect crystal, but not any shared ones behind its element's energy."]}}